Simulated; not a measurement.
{"material": "amorphous SiO₂/largely crystalline HfO₂ with an oxide layer of 75% Sn and 25% Ga", "family": "dipole layers between amorphous silica and largely crystalline hafnia", "design": {"dopant": "Sn", "codopant": "Ga", "share": 25}, "added_cations_1e14_per_cm2": {"Ga": 1.81, "Sn": 5.44}, "method": "Learned potentials made this structure. NEP89 quenched the two films, and PET-MAD relaxed them, and then, with every mass set to 25 u, melted the middle of the stack at 5000 K, held it at 3200 K for 4.5 ps, cooled it to 1400 K in 9 ps and then to 100 K, and relaxed it. r²SCAN at 500 eV (PAW, Γ point, dipole correction) then relaxed it for up to 12 steps, towards 0.12 eV/Å. Atoms tagged 0 stayed where the potentials put them, and those tagged 2 moved as one body. The undoped stacks' and crystalline oxides' values were calculated beforehand in the DFT code, with the same PAW files. A threshold shift is the vacuum step of a blank, which is the same stack with a layer of HfO₂, less this stack's.", "check_against_measurements": "This method missed its check: for six elements, differences between mean shifts were 0.32 V off, where 0.25 was allowed and predicting no change gives 0.44. That supports a large change's direction, and not its size. The other quantities are unchecked. No measured shift was compared for Ga. No measured shift was compared for Sn.", "limits": "There is no silicon channel, gate metal or fixed charge, and the layer was put at the interface by hand. The potentials have no explicit long-range electrostatics. PET-MAD's energies favour large dipoles more than r²SCAN's do, so it probably exaggerates differences between layers. The slab's free faces can set its gap. The melt's height is fixed by an assumed volume for each oxide, which the added thickness mostly repeats.", "note": "This is one small glass. Its step scatters from glass to glass by 0.6 to 1.2 V, depending on the layer, so only the mean of many is a prediction. A state's shares are as the DFT code divides it among the atoms, and another division would give other shares.", "zero_of_the_shifts": "The blank only adds HfO₂ to HfO₂, which should shift nothing, yet its vacuum step lies 0.26 ± 0.05 V from that of the stack with no layer, for an unknown cause. So the zero of these shifts is unsure by about that much, and those from the blank were mostly more negative than the measured ones.", "threshold_shift_of_all_cells_V": {"mean": 0.114, "standard_error": 0.069, "cells": 120, "mean_from_the_stack_with_no_layer": 0.375}, "r2SCAN": {"vacuum_step_hafnia_less_silica_eV": -2.199, "slab_gap_eV": 3.023, "highest_filled_state_shares": {"O": 0.94, "Si": 0.0, "Hf": 0.05, "Sn": 0.01, "Ga": 0.0}, "lowest_empty_state_shares": {"O": 0.55, "Si": 0.03, "Hf": 0.04, "Sn": 0.36, "Ga": 0.02}, "threshold_shift_V": 0.628, "largest_force_left_eV_per_angstrom": 0.36, "dopants": {"Ga": {"effective_coordination_number": 3.85, "oxygen_bond_angstrom": 1.845, "share_of_its_oxygens_on_Si": 0.5, "share_of_its_oxygens_on_Hf": 0.38}, "Sn": {"effective_coordination_number": 5.19, "oxygen_bond_angstrom": 2.046, "share_of_its_oxygens_on_Si": 0.42, "share_of_its_oxygens_on_Hf": 0.62}}, "Si_O_Si_bridges": 40, "oxygens_on_one_Si": 16, "O_O_bonds": 0}, "structure_from_the_learned_potentials": {"cell_angstrom": [10.5, 10.5, 29.0], "elements": "O Si Si O O Si Si O O Si O O O O O O Si Si O O O O O Si O O O O O Si O O Si Si Si O O O O O Si O Si O O Si O Si O O O O O O Si Si Si O Si O Si O O O O O Si Si Si O O O O O O O Hf O O Hf Hf O Hf O Hf O O Hf O O O Hf O O Hf O Hf O O Hf O O O O Hf O O O Hf Hf O O O Hf O Hf O Hf O O O Hf O Hf O Hf O O O Hf O O Hf O O Hf O Hf O O O Hf O O O O O O Sn Ga O O Sn O O Sn O Sn Sn Ga O O O O O O Sn", "tags": "01110110100100100000110011110000010110001101001101000110001101001101100012212112121121211212222111121122221221122221211121122112121112212211212211111111111111111111111", "positions_angstrom": [[3.617, 1.126, 7.46], [7.27, 10.358, 13.117], [6.549, 1.488, 10.808], [7.582, 0.769, 9.832], [2.63, 7.328, 5.633], [6.801, 7.462, 11.946], [3.687, 0.213, 10.782], [6.095, 4.151, 5.87], [7.095, 6.762, 13.374], [1.507, 3.139, 6.256], [9.418, 0.23, 6.087], [1.692, 8.077, 10.009], [2.141, 4.634, 6.017], [0.182, 6.115, 6.079], [6.242, 2.98, 10.248], [10.441, 2.784, 5.924], [6.279, 2.517, 6.06], [1.749, 6.162, 6.409], [7.219, 9.412, 6.939], [8.988, 1.961, 8.01], [0.753, 9.21, 15.191], [7.077, 1.289, 12.323], [2.459, 2.173, 5.359], [8.832, 9.543, 7.04], [6.005, 5.314, 15.282], [3.851, 9.228, 10.088], [0.854, 6.449, 15.527], [9.781, 7.858, 10.849], [9.32, 8.074, 6.643], [2.61, 7.685, 8.729], [4.846, 8.746, 6.4], [6.202, 2.205, 7.659], [6.778, 5.261, 6.861], [7.398, 5.812, 14.655], [9.443, 6.507, 7.015], [10.074, 1.115, 10.529], [5.188, 0.707, 10.728], [1.699, 2.822, 7.851], [9.465, 6.393, 8.647], [7.808, 2.2, 5.609], [0.801, 8.034, 11.343], [5.269, 7.329, 11.384], [3.26, 8.761, 6.176], [9.744, 5.141, 10.887], [5.09, 1.649, 5.344], [9.194, 1.832, 6.385], [2.878, 1.357, 9.88], [2.5, 6.561, 15.065], [9.324, 9.931, 8.538], [7.608, 6.712, 10.747], [3.969, 6.852, 9.042], [2.619, 8.9, 7.654], [6.53, 4.688, 8.36], [0.843, 9.392, 12.279], [9.17, 3.265, 14.579], [3.077, 2.262, 8.487], [6.088, 8.315, 7.306], [6.265, 6.781, 6.816], [9.137, 6.494, 10.237], [8.848, 10.219, 13.447], [3.602, 1.123, 5.829], [8.393, 4.63, 14.152], [8.343, 5.433, 6.516], [1.749, 6.509, 8.017], [8.307, 6.62, 15.801], [1.558, 0.989, 17.951], [5.746, 3.326, 8.737], [9.076, 0.869, 9.262], [4.825, 7.926, 9.961], [5.972, 8.356, 8.939], [3.092, 10.142, 5.326], [4.138, 3.494, 8.587], [8.485, 2.68, 15.91], [0.382, 8.021, 21.65], [0.431, 9.772, 23.605], [9.634, 7.732, 17.779], [1.796, 9.771, 22.13], [1.645, 8.156, 17.946], [6.894, 1.002, 18.016], [7.045, 2.764, 22.149], [0.277, 8.073, 19.512], [5.634, 1.019, 21.66], [8.176, 2.676, 17.873], [1.591, 4.697, 17.959], [9.637, 4.515, 23.241], [9.462, 9.665, 19.622], [8.489, 9.768, 23.67], [0.176, 4.544, 19.536], [4.09, 2.616, 14.048], [8.157, 4.514, 21.862], [4.409, 6.219, 19.694], [7.045, 6.265, 22.148], [3.232, 9.769, 23.665], [8.491, 6.268, 23.67], [1.796, 2.77, 22.127], [6.488, 9.797, 19.974], [5.651, 7.92, 19.574], [3.372, 6.675, 16.415], [1.286, 1.119, 13.78], [7.048, 9.766, 22.144], [1.508, 9.788, 19.996], [2.723, 2.912, 16.199], [5.675, 2.764, 23.621], [5.63, 4.514, 21.662], [1.795, 6.271, 22.13], [2.911, 8.021, 21.846], [9.525, 6.229, 19.75], [8.16, 8.016, 21.857], [9.635, 8.017, 23.24], [5.559, 4.483, 19.467], [6.88, 6.213, 19.985], [5.631, 8.01, 21.662], [8.49, 2.764, 23.674], [9.637, 1.018, 23.239], [5.676, 6.263, 23.621], [2.966, 6.462, 18.342], [0.38, 4.52, 21.649], [5.594, 1.177, 19.556], [7.021, 4.508, 18.038], [9.542, 2.876, 19.49], [0.432, 2.77, 23.606], [0.174, 0.964, 19.469], [5.527, 2.51, 16.362], [4.378, 4.518, 23.242], [5.675, 9.767, 23.611], [2.863, 2.666, 18.259], [1.593, 6.342, 19.96], [2.914, 1.018, 21.844], [6.835, 2.769, 19.968], [4.379, 8.017, 23.242], [4.172, 4.524, 17.805], [9.413, 2.457, 13.24], [8.106, 9.842, 18.041], [2.91, 4.523, 21.846], [0.431, 6.268, 23.607], [2.23, 9.66, 13.904], [0.385, 1.024, 21.648], [4.38, 1.017, 23.241], [1.565, 2.795, 19.895], [4.027, 0.82, 18.312], [8.162, 1.017, 21.854], [8.164, 6.246, 18.228], [3.233, 2.77, 23.657], [3.233, 6.271, 23.662], [1.229, 6.74, 12.237], [3.28, 10.469, 12.328], [2.848, 7.77, 14.091], [4.319, 2.85, 19.701], [4.887, 1.112, 15.138], [0.455, 4.88, 16.46], [9.381, 0.985, 17.924], [1.551, 3.622, 12.391], [4.486, 4.149, 15.769], [2.927, 5.014, 14.601], [8.426, 9.504, 16.174], [9.776, 8.129, 15.798], [4.068, 8.458, 18.498], [2.772, 9.842, 17.718], [10.214, 0.793, 12.497], [0.69, 5.062, 11.901], [7.012, 7.966, 18.114], [6.218, 10.415, 14.368], [6.962, 9.064, 12.168], [0.253, 3.688, 15.078], [3.394, 10.314, 15.664], [9.543, 4.695, 17.625], [2.055, 2.971, 14.178]]}, "structure_after_r2SCAN": {"cell_angstrom": [10.5, 10.5, 29.0], "elements": "O Si Si O O Si Si O O Si O O O O O O Si Si O O O O O Si O O O O O Si O O Si Si Si O O O O O Si O Si O O Si O Si O O O O O O Si Si Si O Si O Si O O O O O Si Si Si O O O O O O O Hf O O Hf Hf O Hf O Hf O O Hf O O O Hf O O Hf O Hf O O Hf O O O O Hf O O O Hf Hf O O O Hf O Hf O Hf O O O Hf O Hf O Hf O O O Hf O O Hf O O Hf O Hf O O O Hf O O O O O O Sn Ga O O Sn O O Sn O Sn Sn Ga O O O O O O Sn", "tags": "01110110100100100000110011110000010110001101001101000110001101001101100012212112121121211212222111121122221221122221211121122112121112212211212211111111111111111111111", "positions_angstrom": [[3.617, 1.126, 7.46], [7.433, 10.393, 12.95], [6.644, 1.535, 10.759], [8.048, 1.016, 10.232], [2.63, 7.328, 5.633], [6.869, 7.571, 11.809], [3.986, 0.275, 10.648], [6.095, 4.151, 5.87], [7.324, 6.995, 13.234], [1.507, 3.139, 6.256], [9.418, 0.23, 6.087], [1.698, 8.023, 9.988], [2.141, 4.634, 6.017], [0.182, 6.115, 6.079], [6.247, 3.009, 10.253], [10.441, 2.784, 5.924], [6.279, 2.517, 6.06], [1.749, 6.162, 6.409], [7.219, 9.412, 6.939], [8.988, 1.961, 8.01], [1.161, 9.305, 14.896], [6.758, 1.322, 12.38], [2.459, 2.173, 5.359], [8.832, 9.543, 7.04], [6.402, 5.22, 14.909], [3.856, 9.212, 10.169], [1.3, 6.466, 14.982], [9.816, 7.898, 10.888], [9.32, 8.074, 6.643], [2.61, 7.685, 8.729], [4.846, 8.746, 6.4], [6.202, 2.205, 7.659], [6.778, 5.261, 6.861], [7.73, 5.838, 14.277], [9.443, 6.507, 7.015], [10.577, 1.068, 10.188], [5.49, 0.602, 10.192], [1.699, 2.822, 7.851], [9.465, 6.393, 8.647], [7.808, 2.2, 5.609], [0.856, 8.059, 11.326], [5.32, 7.326, 11.366], [3.26, 8.761, 6.176], [9.768, 5.191, 10.842], [5.09, 1.649, 5.344], [9.194, 1.832, 6.385], [3.028, 1.388, 9.901], [2.853, 6.591, 14.338], [9.324, 9.931, 8.538], [7.629, 6.786, 10.616], [3.969, 6.852, 9.042], [2.619, 8.9, 7.654], [6.53, 4.688, 8.36], [1.104, 9.484, 12.094], [9.442, 3.402, 13.972], [3.077, 2.262, 8.487], [6.088, 8.315, 7.306], [6.265, 6.781, 6.816], [9.17, 6.547, 10.216], [9.028, 10.331, 12.979], [3.602, 1.123, 5.829], [8.606, 4.718, 13.523], [8.343, 5.433, 6.516], [1.749, 6.509, 8.017], [8.779, 6.524, 15.384], [2.193, 1.129, 17.3], [5.746, 3.326, 8.737], [9.289, 0.904, 9.221], [4.83, 7.914, 9.956], [5.972, 8.356, 8.939], [3.092, 10.142, 5.326], [4.138, 3.494, 8.587], [8.856, 2.812, 15.343], [1.112, 8.127, 21.012], [1.16, 9.879, 22.966], [10.268, 7.7, 17.204], [2.526, 9.877, 21.492], [2.274, 8.156, 17.306], [7.483, 1.138, 17.327], [7.775, 2.87, 21.51], [0.916, 8.096, 18.878], [6.364, 1.125, 21.022], [8.838, 2.814, 17.35], [2.109, 5.027, 17.417], [10.367, 4.621, 22.602], [10.176, 9.755, 18.93], [9.219, 9.874, 23.032], [0.855, 4.61, 18.94], [4.387, 2.78, 13.568], [8.886, 4.62, 21.223], [5.075, 6.329, 19.091], [7.775, 6.371, 21.51], [3.962, 9.875, 23.026], [9.221, 6.374, 23.032], [2.526, 2.876, 21.489], [7.207, 9.893, 19.316], [6.306, 8.011, 18.932], [3.84, 6.384, 15.663], [1.561, 1.257, 13.372], [7.778, 9.872, 21.505], [2.261, 9.864, 19.288], [2.72, 3.431, 15.595], [6.405, 2.87, 22.982], [6.36, 4.62, 21.024], [2.525, 6.377, 21.491], [3.641, 8.127, 21.208], [10.2, 6.277, 19.176], [8.89, 8.122, 21.218], [10.365, 8.123, 22.602], [6.17, 4.591, 18.861], [7.543, 6.307, 19.375], [6.361, 8.116, 21.023], [9.22, 2.87, 23.035], [10.367, 1.124, 22.6], [6.406, 6.369, 22.982], [3.594, 6.519, 17.731], [1.11, 4.626, 21.01], [6.297, 1.26, 18.941], [7.596, 4.592, 17.433], [10.245, 2.908, 18.969], [1.162, 2.876, 22.967], [0.826, 1.083, 18.817], [5.233, 2.534, 16.018], [5.108, 4.624, 22.604], [6.405, 9.873, 22.973], [3.63, 2.664, 17.633], [2.31, 6.485, 19.394], [3.644, 1.125, 21.206], [7.556, 2.864, 19.33], [5.108, 8.123, 22.604], [4.655, 4.622, 17.309], [9.561, 2.517, 12.654], [8.714, 9.972, 17.404], [3.64, 4.629, 21.208], [1.161, 6.374, 22.968], [2.574, 9.818, 13.643], [1.114, 1.13, 21.01], [5.11, 1.123, 22.602], [2.303, 2.906, 19.251], [4.6, 0.779, 17.979], [8.892, 1.123, 21.215], [8.796, 6.278, 17.649], [3.963, 2.876, 23.018], [3.963, 6.377, 23.023], [1.221, 6.764, 12.259], [3.86, 10.755, 12.275], [3.231, 7.953, 13.6], [5.032, 2.914, 19.102], [5.183, 1.205, 14.517], [1.117, 4.751, 15.847], [9.996, 1.106, 17.281], [1.802, 3.64, 11.692], [4.652, 4.404, 15.192], [3.26, 5.134, 13.662], [8.966, 9.44, 15.585], [10.283, 8.017, 15.253], [4.733, 8.461, 17.772], [3.32, 9.889, 17.338], [10.486, 0.852, 12.142], [0.831, 5.09, 11.634], [7.688, 8.032, 17.532], [6.615, 10.392, 14.377], [6.98, 9.181, 11.961], [0.517, 3.932, 14.265], [3.765, 10.439, 15.268], [10.16, 4.602, 17.062], [2.36, 3.119, 13.494]]}, "run_times": ["melt and quench of 2 cells with the learned potential PET-MAD, 64 runs (167 atoms): 2,105 to 6,058 s each on 4 vCPUs (AMD EPYC, Intel Xeon).", "r²SCAN relaxation, 128 runs (167 atoms): 113 to 1,350 s each on 16 vCPUs (AMD EPYC, Intel Xeon).", "HSE06 single point, 4 runs (167 atoms): 551 to 1,048 s each on 16 vCPUs (Intel Xeon)."]}